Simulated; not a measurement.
{"formula": "BeSnP2", "space_group": "I-42d", "property": "thermal expansion", "method": {"name": "the quasi-harmonic approximation to first order (Grüneisen's relation), by finite displacements in r²SCAN", "program": "Our DFT code for the forces and stresses, with our own scripts for the phonons and their sums", "known_error": "In our test of r²SCAN on 31 insulators without moments, mostly simple and all bonded in three dimensions, the mean coefficient near 300 K was typically 9% from the measured one, and nine in ten were within 20%, while the seven whose axes were compared, all uniaxial, were typically 1 × 10⁻⁶/K off along an axis and 4 at worst, which a crystal that expands more may exceed."}, "notes": ["The phonons are frozen waves at 3 special wavevectors, in supercells of up to 32 atoms, with the crystal pulled and pushed by up to 0.8%.", "The modes and the stiffness are kept as at 0 K, so above 300 K a real crystal's coefficient usually rises further than these do.", "The full quasi-harmonic approximation, which lets the crystal soften as it swells and here, as a simplification, takes each frequency as a straight line in the strain, tends to overshoot in insulators.", "The listed modes are at the volume of 0 K, and their Grüneisen parameters are for pressure from all sides. A single mode's is less sure than a group's, above all at a low frequency.", "Left out are defects, melting and other changes of phase, and any anharmonicity beyond the modes' shift with strain.", "A mean coefficient is over the directions, and at one temperature unless a range is named. The bulk moduli are Reuss's bound. Those at 0 and 300 K are the static lattice's at those temperatures' volumes, so they have only the softening that comes from swelling. The modes are grouped by frequency, and their Grüneisen parameters are weighted by heat capacity. Those, the thermal pressures and any compliances are at the volume of 0 K with zero-point motion, and the mean coefficient is the thermal pressure over three times the modulus there.", "Wavevectors q are in the reciprocal axes of the conventional cell.", "The values leave out spin–orbit coupling.", "The remaining notes are on the crystal's structure and ground state.", "The gap in r²SCAN is typically 20 to 30% too narrow, by our tests."], "structure": {"cell": {"a": 5.408, "c": 10.874}, "sites": [["Be", "4a", 0, 0, 0], ["Sn", "4b", 0, 0, 0.5], ["P", "8d", 0.1986, 0.25, 0.125]], "relaxed_in": "r²SCAN", "starting_structure": "a calculated one from the Materials Project"}, "values": {"mean_linear_expansion_at_300_K_1e-6_per_K": 5.5, "expansion_by_axis_at_300_K_1e-6_per_K": {"a": 5.1, "b": 5.1, "c": 6.4}, "thermal_pressure_by_axis_at_300_K_MPa_per_K": {"a": 1.2, "b": 1.2, "c": 1.3}, "compliances_at_0_K_per_TPa": {"S11 + S12": 6.93, "S13": -2.65, "S33": 9.69}, "mean_linear_expansion_by_temperature_1e-6_per_K": {"100 K": 1.1, "200 K": 3.9, "300 K": 5.5, "400 K": 6.3, "500 K": 6.7, "700 K": 7.2, "1000 K": 7.4, "1300 K": 7.5}, "mean_linear_expansion_from_300_to_1000_K_1e-6_per_K": 6.9, "fully_quasi_harmonic_expansion_at_300_K_1e-6_per_K": 5.6, "mean_gruneisen_parameter_at_300_K": 0.75, "mean_frequency_by_third_of_the_modes_cm-1": {"lowest": 121, "middle": 306, "highest": 482}, "gruneisen_parameter_by_third_of_the_modes": {"lowest": 0.1, "middle": 0.9, "highest": 1.5}, "part_of_mean_expansion_by_third_of_the_modes_1e-6_per_K": {"lowest": 0.3, "middle": 2.3, "highest": 2.9}, "thermal_pressure_at_300_K_MPa_per_K": 1.3, "zero_point_swelling_percent_of_volume": 0.68, "volume_at_300_K_Å3_per_atom": 20.06, "density_at_300_K_g_per_cm3": 3.93, "static_bulk_modulus_GPa": 79, "bulk_modulus_at_0_K_GPa": 77, "bulk_modulus_at_300_K_GPa": 77, "heat_capacity_at_constant_pressure_at_300_K_J_per_K_mol_atoms": 20.5, "specific_heat_at_300_K_J_per_g_K": 0.433, "calculated_wavevectors": [{"at": "q = (0, 0, 1/2)", "percent_of_zone": 25.0, "modes_as_cm-1_and_gruneisen_parameter": [[56, 0.5], [56, 0.5], [79, 0.8], [101, -0.3], [101, -0.3], [127, 0.0], [183, 0.16], [196, -0.03], [196, -0.03], [286, 1.03], [317, 0.94], [317, 0.94], [323, 1.11], [330, 0.99], [335, 1.03], [335, 1.03], [356, 0.97], [357, 1.06], [490, 1.85], [490, 1.85], [527, 1.62], [527, 1.62], [554, 1.71], [579, 1.65]]}, {"at": "q = (1/2, 0, 0)", "percent_of_zone": 50.0, "modes_as_cm-1_and_gruneisen_parameter": [[80, -0.1], [88, 0.2], [97, 0.0], [109, 0.2], [125, 0.3], [137, 0.5], [180, 0.04], [207, 0.24], [224, 0.52], [267, 0.92], [289, 0.98], [311, 1.06], [314, 0.93], [328, 1.0], [347, 1.11], [350, 1.01], [353, 1.02], [356, 0.95], [492, 1.88], [504, 1.65], [522, 1.75], [524, 1.7], [542, 1.94], [544, 1.58]]}, {"at": "q = (1/2, 1/2, 1/2)", "percent_of_zone": 25.0, "modes_as_cm-1_and_gruneisen_parameter": [[81, -0.2], [81, -0.2], [90, -0.2], [90, -0.2], [112, -0.1], [112, -0.1], [179, 0.06], [179, 0.06], [254, 0.78], [254, 0.78], [313, 0.92], [313, 0.92], [334, 1.03], [334, 1.03], [335, 1.01], [335, 1.01], [356, 1.04], [356, 1.04], [510, 1.67], [510, 1.67], [511, 1.72], [511, 1.72], [562, 1.75], [562, 1.75]]}]}, "ground_state": {"method": "r²SCAN", "program": "our DFT code", "energy_above_hull_meV_per_atom": 5, "magnetic_order": "none"}, "repeats": [{"of": "quasi-harmonic phonons", "report": ["Thermal expansion, quasi-harmonic to first order, in VASP with r²SCAN: our DFT code's values, corrected by the difference between the two codes, each about its own structure, at one special wavevector. At 300 K the mean linear coefficient is 5.4 × 10⁻⁶/K: 5.0 across c and 6.2 along c. At that temperature the mean Grüneisen parameter is 0.74, and the thermal pressure coefficient 1.25 MPa/K. From 300 to 1000 K the mean linear expansion averages 6.8 × 10⁻⁶/K. The bulk modulus at 300 K is 76.5 GPa. Any modes with a negative Grüneisen parameter cancel 4% of what the rest adds.", "VASP ran the phonons at one special wavevector, not at our DFT code's own set, and its values are our DFT code's, corrected by the difference between the two codes there."], "run_times": {"this_calculation": ["Our DFT code, r²SCAN single point, 16 runs (16 atoms, 64 k-points, 530 eV cutoff): 7 to 12 s each on 16 vCPUs (AMD EPYC), summing to 2.6 min."]}}], "notes_on_the_results": {"notes": ["As a check, a set that samples the zone more coarsely (2 special wavevectors, in supercells of up to 16 atoms) gives a mean coefficient of 5.4 × 10⁻⁶/K and a mean Grüneisen parameter of 0.74, both at 300 K. Along an axis the two sets' coefficients differ by up to 0.2 × 10⁻⁶/K. Both sets were chosen by the learned potentials PET-OMAD and PET-MAD, which give 4.1 and 5.1 × 10⁻⁶/K for the mean coefficient at 300 K, on structures that the potentials relaxed and DFT didn't.", "In the coarser set of wavevectors, the Grüneisen parameters of the groups of modes differ by up to 0.05, and their mean frequencies by up to 2%.", "Modes with a negative Grüneisen parameter cancel 3% of what the rest adds to the mean coefficient. In the coarser set that share is 5%.", "In DFT the crystal has no imaginary mode at the wavevectors that were calculated for these numbers, near the volume that zero-point motion gives it. It is stable throughout the zone in the learned potentials PET-OMAD, PET-MAD and PET-OMat, on structures that the potentials relaxed and DFT didn't.", "A separate calculation of its harmonic spectrum, by frozen waves, found no imaginary mode at its own wavevectors."]}, "run_times": {"this_property": ["The learned potential PET-OMAD, relaxation, and quasi-harmonic phonons in supercells (8-atom unit cell): 77 s on 4 vCPUs (Intel Xeon).", "The learned potential PET-MAD, relaxation, and quasi-harmonic phonons in supercells (8-atom unit cell): 1.8 min on 4 vCPUs (Intel Xeon).", "The learned potential PET-OMat, relaxation, and quasi-harmonic phonons in supercells (8-atom unit cell): 90 s on 4 vCPUs (Intel Xeon).", "Our DFT code, r²SCAN single point, 12 runs (8 atoms, 147 k-points): 6 to 11 s each on 4 vCPUs (AMD EPYC), summing to 1.8 min.", "Our DFT code, r²SCAN single point, 120 runs: from 7 s (16 atoms, 64 k-points, 530 eV cutoff) to 29 s (32 atoms, 48 k-points) on 16 vCPUs, summing to 29 min.", "Together these used 8.1 vCPU-hours."]}}